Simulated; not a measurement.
{"formula": "Mg2CdTeSe2", "space_group": "Cmc2_1", "property": "dielectric response", "method": {"name": "r²SCAN perturbation theory for the field, and r²SCAN+rVV10 finite displacements for the vibrations, at 0 K", "program": "dft", "known_error": "In our tests against measurements, in r²SCAN, electronic permittivities of main-group and closed-shell compounds were typically 4% too high (65 crystals), and static ones under 20 were 4% off (85, mostly measured at room temperature)."}, "notes": ["The indices and the reflectance, at normal incidence, hold well below the gap and above the vibrations, and the polarisability is by Clausius and Mossotti's relation. A single permittivity is a mean over directions, and the single index and the reflectance follow from the mean electronic permittivity. The principal indices are listed lowest first, and the birefringence is their spread.", "Tensors have x along a and y in the plane of a and b, and a Born tensor is that of the atom at its site's listed position, with a row for each direction of the field.", "The listed frequencies are harmonic, at Γ and transverse, with each degenerate set given once. Stability away from Γ wasn't calculated.", "The static permittivity is for a cell that keeps its shape, so it leaves out any part from a piezoelectric strain.", "The values leave out spin–orbit coupling.", "The remaining notes are on the crystal's structure and ground state.", "The gap in r²SCAN+rVV10 is typically 20 to 30% too narrow, by our tests.", "With spin–orbit coupling a gap in r²SCAN+rVV10 is usually too narrow, so it needn't be nearer the real one than the gap without."], "values": {"static_permittivity": 7.9, "electronic_permittivity": 5.16, "ionic_permittivity": 2.74, "refractive_index": 2.27, "principal_refractive_indices": [2.26, 2.266, 2.288], "birefringence": 0.028, "reflectance_below_the_gap": 0.151, "electronic_polarisability_Å3_per_formula_unit": 24.0, "static_permittivity_tensor": [[7.74, 0, 0], [0, 7.69, 0], [0, 0, 8.27]], "electronic_permittivity_tensor": [[5.14, 0, 0], [0, 5.11, 0], [0, 0, 5.23]], "born_charges_e": [{"site": "Mg", "mean": 1.93, "tensor": [[1.94, 0.18, -0.09], [-0.18, 1.92, 0.07], [0.14, -0.08, 1.94]]}, {"site": "Cd", "mean": 2.13, "tensor": [[2.07, 0, 0], [0, 2.06, 0.1], [0, -0.14, 2.28]]}, {"site": "Te", "mean": -1.83, "tensor": [[-1.76, 0, 0], [0, -1.77, 0.07], [0, -0.01, -1.95]]}, {"site": "Se", "mean": -2.09, "tensor": [[-2.09, -0.03, 0], [0.15, -2.06, 0], [0.06, -0.02, -2.1]]}], "infrared_active_frequencies_cm-1": [40, 57, 64, 73, 76, 88, 97, 124, 131, 139, 140, 145, 159, 161, 166, 174, 247, 248, 252, 275, 276, 277, 282, 285, 295], "permittivity_that_each_adds": [0.0, 0.01, 0.13, 0.06, 0.03, 0.0, 0.01, 0.06, 0.0, 0.15, 0.01, 0.23, 0.11, 0.01, 0.05, 0.28, 0.07, 0.31, 0.18, 0.06, 0.01, 0.4, 0.32, 0.22, 0.02], "other_optical_frequencies_cm-1": [40, 72, 91, 143, 169, 250, 275, 286], "highest_polar_longitudinal_frequency_cm-1": 318}, "structure": {"cell": {"a": 13.077, "b": 7.498, "c": 7.064}, "sites": [["Mg", "8b", 0.1778, 0.156, 0], ["Cd", "4a", 0, 0.3163, 0.4743], ["Te", "4a", 0, 0.3206, 0.8734], ["Se", "8b", 0.1733, 0.1613, 0.3641]], "relaxed_in": "r²SCAN+rVV10", "starting_structure": "a calculated one from the Alexandria database"}, "ground_state": {"method": "r²SCAN+rVV10", "program": "dft", "energy_above_hull_meV_per_atom": 57, "magnetic_order": "none"}, "notes_on_the_results": {"notes": ["Of the 2.74 that the ions add to the mean permittivity, 0.40 comes from the vibration at 277 cm⁻¹ (kinetic energy 76% Mg and 24% Se), 0.32 from that at 282 cm⁻¹ (77% Mg and 23% Se) and 0.31 from that at 248 cm⁻¹ (81% Mg and 12% Te). The lowest vibration that adds 0.1 or more is at 64 cm⁻¹ (44% Se, 30% Cd, 14% Mg and 11% Te), and adds 0.13. The polar vibrations' mean frequency, weighted by what each adds and taken over inverse squares, is 155 cm⁻¹.", "The lowest optical vibration's kinetic energy is 40% Cd, 32% Te and 21% Se, and the highest one's 94% Mg."]}, "run_times": {"this_property": ["r²SCAN+rVV10 finite-difference Γ-point phonons with their ground state (12 atoms, 48 k-points): 6.8 min on 4 vCPUs (Intel Xeon Platinum 8488C).", "r²SCAN DFPT permittivity and Born charges with their ground state (12 atoms, 48 k-points, further k-points of its own for the field's response): 2.1 min on 4 vCPUs (Intel Xeon 6975P-C).", "Together these used 36 vCPU-minutes."]}}